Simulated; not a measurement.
{"formula": "Ga2Te5", "space_group": "I4/m", "property": "phonon-limited carrier mobility", "of": {"carriers": "holes"}, "method": {"name": "Iterated Boltzmann equation with all phonons and electron–phonon matrix elements in PBEsol at the structure given, dipoles and quadrupoles included, on bands that our own script fitted to HSE06's, with spin–orbit coupling in the bands but not in the permittivities", "program": "ABINIT 10.8.3, and our DFT code for HSE06's bands", "known_error": "It leaves out defects, dopants and two-phonon scattering, and in our tests on ten mobilities it gave 0.7 to 3.2 times the measured value, and typically 1.7 times."}, "notes": ["The conductivity mass is the harmonic mean over three axes.", "Values without an axis are means over directions.", "The remaining notes are on the crystal's structure and ground state.", "Without spin–orbit coupling, a narrow gap in r²SCAN+rVV10 of a compound of Sb, Te, Hg or Tl can be too wide as well as too narrow."], "caution": "Some of these results are doubtful; see the notes after them.", "structure": {"cell": {"a": 8.011, "c": 6.86}, "sites": [["Ga", "4d", 0, 0.5, 0.25], ["Te", "2a", 0, 0, 0], ["Te", "8h", 0.1851, 0.33, 0]], "relaxed_in": "r²SCAN+rVV10", "starting_structure": "a calculated one from the Materials Project"}, "values": {"drift_mobility_300K_cm2_per_V_s": 46, "drift_mobility_by_axis_300K_cm2_per_V_s": {"a": 62, "c": 16}, "weighted_mobility_300K_cm2_per_V_s": 250, "diffusion_coefficient_300K_cm2_per_s": 1.2, "momentum_relaxation_time_300K_fs": 12, "acoustic_branches_share_of_resistance_to_nearest_5_percent": null, "conductivity_mass_300K_in_electron_masses": 0.47, "conductivity_mass_by_axis_300K_in_electron_masses": {"a": 0.34, "c": 1.9}, "density_of_states_mass_of_all_valleys_300K_in_electron_masses": 3.1, "effective_density_of_states_300K_1e19_per_cm3": 14, "modelled_seebeck_coefficient_at_1e18_per_cm3_300K_microvolt_per_K": 600, "modelled_highest_power_factor_300K_microwatt_per_cm_K2": 32, "electronic_permittivity": 12.9, "static_permittivity": 21.3, "highest_phonon_energy_meV": 29}, "ground_state": {"method": "r²SCAN+rVV10", "program": "our DFT code", "energy_above_hull_meV_per_atom": 0, "magnetic_order": "none"}, "notes_on_the_results": {"notes": ["The mobility isn't shown to be converged with the carriers' mesh of wavevectors.", "Of the holes, 68% lie in eight valleys near k = (0.33, 0.2, 0.12) in the cell's reciprocal vectors and 32% in two valleys at the zone-boundary point k = (0.5, 0.5, 0) in the cell's reciprocal vectors (7 meV further from the gap). HSE06 can misplace one valley against another by 0.1 eV, which could change the mobility severalfold. The valleys' places and number are PBEsol's.", "The acoustic phonons (the three lowest branches) cause less than about 3% of the resistance, as found by a run with them alone.", "The permittivities are PBEsol's, with its gap widened by 0.62 eV, as much as HSE06 widens it between PBEsol's edges. 1/ε∞ − 1/ε₀, together with the polar phonons' energy, sets how strongly those of long wavelength scatter. At shorter wavelengths the scattering keeps more of PBEsol's own screening.", "The Seebeck coefficient and the power factor are from a model with these carriers alone, in which the conductivity is a power of the energy, fitted to the Boltzmann equation's solution. The power factor is the highest within the doping that the model covers, at about 2 × 10²⁰ per cm³. The model leaves out scattering by dopants, screening by their carriers, and phonon drag. In our tests on 19 samples of seven crystals, within the doping that it covers, it gave 0.3 to 1.4 times the measured Seebeck coefficients, and typically 0.8 times. It gave 1.2 to 6 times four measured power factors. With a third as many wavevectors the power factor is 8% lower. On that mesh the mobility changes the other way, so the difference comes from the model's fitted exponent or the density-of-states mass.", "With PBEsol's own bands (conductivity mass 0.48 mₑ) and electronic permittivity (15.6), the mobility would be about the same. With a third as many wavevectors for the carriers, the mobility is 42% higher, so the value isn't converged. That is for the mean. The coarser mesh gives 89 in the basal plane and 19 along c, so the mobility isn't converged in the basal plane. That coarser mesh, or one like it, gave the acoustic phonons' share and the values on PBEsol's own bands, which may be far off, so the share isn't among the values.", "The remaining notes are on the crystal's structure and ground state.", "Only estimates put some other structures of this formula higher, so one may still be lower. They rest on stored DFT results in our DFT code's r²SCAN, shifted by a fit to the scale of our DFT code's r²SCAN+rVV10. Only the shift depends on structures that a learned potential relaxed."]}, "run_times": {"this_property": ["ABINIT, PBEsol search for band valleys with its ground state (7 atoms, bands with spin–orbit coupling): 35 min on 32 vCPUs (AMD EPYC).", "ABINIT, PBEsol DFPT electron–phonon coupling with its ground state and iterative Boltzmann mobilities (7 atoms, 3×3×3 q-mesh, k-meshes up to 24×24×24 near the band edge, bands with spin–orbit coupling): 6.9 h on 60 vCPUs (Intel Xeon)."]}}